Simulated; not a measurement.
{"property": "capture of carriers at a defect's level", "host": "diamond", "formula": "C", "space_group": "Fd-3m", "defect": "Li on a site of C", "symbol": "Li_C", "level": "(-2/-3)", "series": ["Capture at the levels of Li_C in diamond", "Capture at the (-2/-3) level of Li_C in diamond, alone and with a neighbouring defect", "Capture at the (-2/-3) level of defects on a site of C in diamond", "Capture at the (-2/-3) level of Li on a group-IV site, in several hosts"], "method": "Every value is calculated by DFT, and not measured, in our plane-wave PAW DFT code. Each is under its method's name: the screened hybrid HSE06; DD-r²SCAN, which is r²SCAN with a share of 1/ε∞ = 0.173 of unscreened exact exchange; the middle-range hybrid HISS; or plain r²SCAN, whose gap is too narrow. The cell has 216 sites, on r²SCAN's lattice, with a shifted 2×2×2 k-mesh and smooth cutoffs centred on 390 eV (HSE06, DD-r²SCAN, HISS and r²SCAN). Each charge's start came from a search of many sites, shapes and spins in r²SCAN and HSE06. HSE06 relaxed those starts. To find two states that a downhill path joins, one charge's structure is then given the other charge and relaxed. Each method relaxed both states at those spins, and followed each along the line through the minima, with closed shells kept unpolarised. Lower electronic states were searched for at both minima's structures, and not at the other points. The points take a looser SCF tolerance than the default, which moved a test's energy by under 0.2 meV. Where the carrier leaves its orbital on the defect, the difference of the two curves is extended as a straight line. Levels have Kumagai and Oba's correction (Phys. Rev. B 89, 195205), and count from that method's own band edges. Cross-sections follow Alkauskas, Yan and Van de Walle (Phys. Rev. B 90, 075202), on each method's anharmonic curves. All take HSE06's electron–phonon coupling with the bands within 26 meV of the edge, uncorrected for the cell's charge, and a point charge's Sommerfeld factor at HSE06's harmonic mean mass. That analysis is by our own code. There is no spin–orbit coupling, dispersion term, vibrational entropy or narrowing of the gap by vibrations.", "lab_check": {"result": "This kind missed most of the marks that were set before it was compared with measurements. Only its levels passed. The figures are HSE06's, mostly for Si, Ge and GaN, and no gate oxide or silicon nitride was checked.", "levels": "Passed in HSE06 and DD-r²SCAN, and missed in the other two. 55 of 57 were found, and missed by 0.13 eV on average (10% of the gap), and by up to 0.67. DD-r²SCAN's missed by 0.13, HISS's by 0.18 and r²SCAN's by 0.28. Differences within a host missed by 0.14 eV, which is 90% of their mean size, though those over 0.2 eV had the right sign in 93% of pairs. The only three in oxides (Ga₂O₃ and ZnO) were all about 0.4 eV too shallow (34 to 71% of their depth). HSE06's gaps of GaN and AlN are 8% too narrow, and the other hybrids' 5 to 16% too wide. Oxides' gaps may be further off.", "relaxation_energies": "Missed. 20 were too large by 0.17 eV on average (53% of the measured mean), as an offset and not a factor, and the other hybrids' were larger still. In GaN about 0.07 eV of that comes from how the measured ones are defined. Changes within a host were good to 28%, and those over 0.1 eV had the right sign in 96% of pairs. Ten phonon energies were 37% too low, largely as they leave out the ions beyond the cell.", "light": "Missed. All 16 energies were too low, by 0.45 eV on average (17%; DD-r²SCAN's missed by 12% and HISS's by 11%) and by up to 1.3 in ZnO, though changes over 0.2 eV within a host all had the right sign. Ten widths in GaN were within 11% on average, but their order was unreliable.", "cross_sections": "Missed badly. 30 of 44 got a value. The 16 that release under three times their relaxation energy were off by a median factor of 10, and by up to 10⁵. The other 14 were off by a median factor of about 6,000, and by up to 10¹⁰ or more, nearly all too low, as were all 7 at attractive centres.", "barriers": "Missed. The cross-sections' own had a value for only 11, which missed by 0.02 eV on average, or as much as their size. Of the 16 classical barriers on the curves, 8 were under 0.1 eV, and the rest were 0.12 to 2.3 eV. So a high barrier or a small cross-section here doesn't show that the real capture is slow."}, "known_error": "A random sample, of 69 levels of 25 defects, was repeated in HSE06 in a cell about twice as large, at one k-point. In gaps over 2 eV the levels moved by 0.3% of the gap on average, the relaxation energies by 1.5% of their mean and the barriers by 5% of theirs. In narrower gaps those were 1.3%, 7% and 27%, the last mostly in a few cases. Cross-sections typically moved under twofold, but at worst by over 10⁵ (in Ge). By the later, fuller set of those repeats, about one in nine distances between the minima, and one in seven Huang–Rhys factors, moved by 10% or more. Searching 26 crossings in all coordinates changed their barriers by about 20% of their mean, and lowered 5 by over 0.1 eV. In a small cell, VASP's HSE06 repeated 172 sums of the two relaxation energies to 0.3% of their mean in the wider gaps, and to 0.5% in the narrower. In one more it ended in another electronic state, and was 55% higher. A barrier that rests on an extended curve is rough. Searching 47 defects again, with three times the random moves, found a state that was over 0.1 eV lower at 5 of their 154 stable charges (3%), all in oxides.", "definitions": "Q is the mass-weighted distance along the straight line from the higher charge's minimum (x = 0) to the lower's (x = 1). A charge's relaxation energy is its energy at the other's structure above its own minimum. Its phonon energy is from the cell's curvature along Q about that minimum, and its Huang–Rhys factor counts the phonons in its relaxation. A barrier on the curves is the least classical energy at which the two states meet, with the carrier at its band's edge. Tunnelling or a crossing off the line can make a real activation energy far lower, and a repulsive centre's field adds to it. Marcus's is (released − λ)²/4λ, for the mean relaxation energy λ, where the two are within twofold. A capture is inverted if it releases more than the final charge's relaxation energy. Light's energies are vertical ones, between the level and that band's edge. They're given where they lie in the gap and both charges keep the carrier on the defect, and don't show that it glows. A width is at half height, for a Gaussian. It takes one vibration along the line for all those in the cell, and so is narrower than they would give wherever soft and stiff ones both take part. A cross-section is for direct capture by many phonons alone, into one final structure, and is the coefficient over √(3kT/m), with the density-of-states mass. It leaves out capture through excited or hydrogen-like states, other vibrations, Auger capture and light, so a real one can be far larger. The carrier is taken to be in its band, though many oxides trap holes by themselves. A host's atom between the sites, with an empty site beside it, has sometimes just swung aside by about 1 Å, with its bonds whole. A small v is a vacancy.", "notes_with_values_in_HSE06_unless_they_name_another_method": ["Some of these results are doubtful; see the notes after them."], "band_gap_eV": {"HSE06": 5.29, "DD-r²SCAN": 5.59, "HISS": 6.02, "r²SCAN": 4.36}, "level_above_valence_band_eV": {"HSE06": 4.31, "DD-r²SCAN": 4.44, "HISS": 4.7, "r²SCAN": 3.83}, "distance_between_the_minima_u½Å": {"HSE06": 0.57, "DD-r²SCAN": 0.48, "HISS": 0.4, "r²SCAN": 0.59}, "longest_move_of_an_atom_Å": {"HSE06": 0.15, "DD-r²SCAN": 0.12, "HISS": 0.08, "r²SCAN": 0.16}, "states": [{"charge": -2, "net_spin_μB": 1, "structure_in_HSE06": "One Li lies on a 4-fold site of C, with 7 C at 1.70 to 2.40 Å.", "relaxation_energy_eV": {"HSE06": 0.19, "DD-r²SCAN": 0.18, "HISS": 0.18, "r²SCAN": 0.13}, "phonon_energy_meV": {"HSE06": 68, "DD-r²SCAN": 78, "HISS": 93, "r²SCAN": 65}, "Huang_Rhys_factor": {"HSE06": 2.8, "DD-r²SCAN": 2.3, "HISS": 1.9, "r²SCAN": 2.1}}, {"charge": -3, "net_spin_μB": 0, "structure_in_HSE06": "One Li lies on a 4-fold site of C, with 4 C at 1.73 Å.", "relaxation_energy_eV": {"HSE06": 0.25, "DD-r²SCAN": 0.22, "HISS": 0.2, "r²SCAN": 0.25}, "phonon_energy_meV": {"HSE06": 87, "DD-r²SCAN": 94, "HISS": 104, "r²SCAN": 84}, "Huang_Rhys_factor": {"HSE06": 2.9, "DD-r²SCAN": 2.3, "HISS": 1.9, "r²SCAN": 3.0}}], "electron_capture": {"reaction": "Li_C(-2) + e⁻ → Li_C(-3)", "centre": "repulsive", "energy_released_eV": {"HSE06": 0.99, "DD-r²SCAN": 1.15, "HISS": 1.32, "r²SCAN": 0.53}, "barrier_on_the_curves_eV": {"r²SCAN": 0.06}, "Marcus's_barrier_eV": {"HSE06": 0.65, "DD-r²SCAN": 1.11, "HISS": 1.68, "r²SCAN": 0.15}, "emitted_light_eV": {"HSE06": 0.73, "DD-r²SCAN": 0.92, "HISS": 1.12, "r²SCAN": 0.28}, "its_width_at_0_K_eV": {"HSE06": 0.35, "DD-r²SCAN": 0.34, "HISS": 0.33}, "absorbed_light_that_frees_the_carrier_eV": {"HSE06": 1.18, "DD-r²SCAN": 1.33, "HISS": 1.5, "r²SCAN": 0.67}, "doubts_on_the_cross_section": "In HSE06 the capture releases over three times its relaxation energy, where one vibration gives far too little, and other routes usually take over. A point charge overstates the repulsion of so heavy or weakly screened a carrier.", "direct_multiphonon_cross_section_at_300_K_cm²": {"HSE06": 1.5e-24, "DD-r²SCAN": "under 1e-24", "HISS": "under 1e-24", "r²SCAN": 9.3e-23}, "in_HSE06": {"coupling_eV_per_u½Å": 0.035, "coupling_taken_at": "Li_C(-2)", "Sommerfeld_factor_at_300_K": 1.8e-06, "coefficient_at_300_K_cm³_per_s": 2.6e-17, "cross_section_cm²": {"150 K": "under 1e-24", "450 K": 2.3e-23}}}, "hole_capture": {"reaction": "Li_C(-3) + h⁺ → Li_C(-2)", "centre": "attractive", "energy_released_eV": {"HSE06": 4.31, "DD-r²SCAN": 4.44, "HISS": 4.7, "r²SCAN": 3.83}, "barrier_rests_on_an_extended_curve_in": "HSE06, DD-r²SCAN and HISS", "barrier_on_the_curves_eV": {"HSE06": "over 2.5", "DD-r²SCAN": "over 2.5", "HISS": "over 2.5", "r²SCAN": "not found, as the level stops moving"}, "Marcus's_barrier_eV": {"HSE06": "over 2.5", "DD-r²SCAN": "over 2.5", "HISS": "over 2.5", "r²SCAN": "over 2.5"}, "emitted_light_eV": {"HSE06": 4.11, "DD-r²SCAN": 4.26, "HISS": 4.52, "r²SCAN": 3.69}, "its_width_at_0_K_eV": {"HSE06": 0.26, "DD-r²SCAN": 0.28, "HISS": 0.3}, "absorbed_light_that_frees_the_carrier_eV": {"HSE06": 4.56, "DD-r²SCAN": 4.66, "HISS": 4.9, "r²SCAN": 4.08}, "doubts_on_the_cross_section": "In HSE06 the capture releases over three times its relaxation energy, where one vibration gives far too little, and other routes usually take over. An attractive centre often captures much faster through its hydrogen-like states.", "direct_multiphonon_cross_section_at_300_K_cm²": {"HSE06": "under 1e-24", "DD-r²SCAN": "under 1e-24", "HISS": "under 1e-24"}, "in_HSE06": {"coupling_eV_per_u½Å": 0.045, "coupling_taken_at": "Li_C(-2)", "Sommerfeld_factor_at_300_K": 48.0}}, "agreement_between_methods": {"the_level_lies": {"in the gap's upper half": "HSE06, DD-r²SCAN, HISS and r²SCAN"}, "the_lower_barrier_on_the_curves_is": {"the electron's": "HSE06, DD-r²SCAN and HISS"}, "the_electron's_capture_is": {"inverted": "HSE06, DD-r²SCAN, HISS and r²SCAN"}, "the_hole's_capture_is": {"inverted": "HSE06, DD-r²SCAN, HISS and r²SCAN"}, "range_of_λ_among_the_hybrids_as_percent_of_its_mean": 17}, "atoms_in_HSE06": {"orbital_that_takes_the_carrier": "By Löwdin's projections at x = 0.5 and one k-point, which can make like atoms differ, it has 50% on C4 (mostly p), 7% on C3 (mostly p), 7% on C1 (mostly p) and 6% on C2 (mostly p), and 3% on the half of the atoms that is furthest from the defect.", "bonds_and_near_distances_that_change_most_Å_from_-2_to_-3": ["C7–Li1 2.396 → 2.527", "C5–Li1 2.396 → 2.527", "C6–Li1 2.396 → 2.527", "C4–Li1 1.855 → 1.727", "C2–Li1 1.699 → 1.727", "C3–Li1 1.699 → 1.727"], "columns": "atom | place at x = 0, in Å from the defect's middle | move to x = 1, in Å | moments at x = 0 and 1, in μB", "nearest_atoms": ["Li1 | 0.00 0.00 0.00 | 0.09 0.09 0.09 | 0.04 0.00", "C1 | -0.90 -0.90 1.12 | -0.01 -0.01 -0.03 | 0.07 0.00", "C2 | -0.90 1.12 -0.90 | -0.01 -0.03 -0.01 | 0.07 0.00", "C3 | 1.12 -0.90 -0.90 | -0.03 -0.01 -0.01 | 0.07 0.00", "C4 | 1.07 1.07 1.07 | 0.01 0.01 0.01 | 0.38 0.00", "C5 | -1.69 0.12 -1.69 | -0.01 0.00 -0.01 | 0.01 0.00", "C6 | 0.12 -1.69 -1.69 | 0.00 -0.01 -0.01 | 0.01 0.00", "C7 | -1.69 -1.69 0.12 | -0.01 -0.01 0.00 | 0.01 0.00"]}, "curves_in_HSE06": {"columns": "x | Q in u½Å | the cell's energy in eV above its own minimum, of Li_C(-2) | of Li_C(-3). Brackets mark a point that the curve leaves out, as one charge's electrons are changing their state there or before it, and a dash one that wasn't obtained.", "points": ["-4.21 | -2.38 | 2.637 | 4.460", "-3.08 | -1.74 | 1.405 | 2.933", "-1.94 | -1.10 | 0.575 | 1.702", "-0.87 | -0.50 | 0.126 | 0.793", "0.00 | 0.00 | 0.000 | 0.254", "0.25 | 0.14 | 0.011 | 0.147", "0.50 | 0.28 | 0.046 | 0.068", "0.75 | 0.42 | 0.106 | 0.017", "1.00 | 0.57 | 0.193 | 0.000", "1.71 | 0.97 | (0.258) | 0.161", "2.36 | 1.33 | – | 0.628", "2.97 | 1.68 | – | 1.426", "3.59 | 2.03 | – | 2.628"]}, "host_crystal": {"primitive_cell_Å": ["0.0000 1.7799 -1.7799", "-1.7799 -1.7799 0.0000", "0.0000 1.7799 1.7799"], "supercell_matrix": [[-3, 0, 3], [-3, 0, -3], [-3, -6, -3]], "nearest_image_Å": 10.7, "means_over_directions_in_r²SCAN": {"optical_permittivity": 5.78, "static_permittivity": 5.78}, "masses_of_one_band_and_valley_in_HSE06": {"electron": {"density_of_states": 0.48, "harmonic_mean": 0.37}, "hole": {"density_of_states": 0.61, "harmonic_mean": 0.33}}}, "notes_on_the_results": {"notes_with_values_in_HSE06_unless_they_name_another_method": ["In HSE06, DD-r²SCAN, HISS and r²SCAN the charge correction of Li_C(-3) is large or fits poorly, so the level is less sure.", "In r²SCAN the level stops moving along the line before it reaches the valence band. An excited state, which an extended curve may follow, or other motions could still take it there, so this doesn't show that holes are captured slowly.", "In r²SCAN the carrier changes its orbital on the defect between the minima. The curves keep to one orbital, so barriers beyond that change are less sure."]}, "run_times": ["HSE06 relaxation and search for lower electronic states in our DFT code, 3 runs (216 atoms): 21 to 28 s each on one H100.", "HSE06 in our DFT code: both charges' relaxations, the points of both curves, and the searches for lower electronic states (216 atoms): 263 s on one H100.", "HSE06 relaxation of the perfect supercell, and band edges in the primitive cell, in our DFT code (216 atoms): 9 s on one H200.", "HSE06 electron–phonon couplings with the band edges in our DFT code (216 atoms): 71 s on one H100.", "DD-r²SCAN in our DFT code: both charges' relaxations, the points of both curves, and the searches for lower electronic states (216 atoms): 220 s on one H100.", "DD-r²SCAN relaxation of the perfect supercell, and band edges in the primitive cell, in our DFT code (216 atoms): 15 s on one H200.", "HISS in our DFT code: both charges' relaxations, the points of both curves, and the searches for lower electronic states (216 atoms): 212 s on one H100.", "HISS relaxation of the perfect supercell, and band edges in the primitive cell, in our DFT code (216 atoms): 27 s on one H200.", "r²SCAN in our DFT code: both charges' relaxations, the points of both curves, and the searches for lower electronic states (216 atoms): 970 s on 32 vCPUs (AMD EPYC 9755).", "r²SCAN relaxation of the perfect supercell, and band edges in the primitive cell, in our DFT code (216 atoms): 27 s on 32 vCPUs (Intel Xeon)."]}